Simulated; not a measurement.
{"formula": "PdTl2", "space_group": "I4/mcm", "property": "plasma frequency and Fermi velocity", "method": {"name": "r²SCAN", "program": "The DFT code and BoltzTraP2 26.3.1", "known_error": "In our tests on 28 metals, its plasma frequencies missed the measured ones by 13% in the median and were mostly too high, most of all in the magnets Fe and FeSn, at 1.7 and 2.6 times the measured."}, "notes": ["BoltzTraP2 interpolated the bands from 936 irreducible k-points. The sums over the Fermi surface are at 300 K, without spin–orbit coupling. The plasma frequency is Drude's, unscreened. All electrons are taken to have one mean free path λ, which isn't calculated. Correlations that make electrons heavier are left out."], "caution": "The crystal's structure or ground state is in some doubt; see the notes after the results.", "structure": {"cell": {"a": 6.791, "c": 5.865}, "sites": [["Pd", "4a", 0, 0, 0.25], ["Tl", "8h", 0.1671, 0.6671, 0]], "relaxed_in": "r²SCAN", "starting_structure": "a measured one from the Crystallography Open Database"}, "values": {"plasma_frequency_eV": 5.09, "rms_fermi_velocity_1e5_m_per_s": 7.24, "resistivity_times_mean_free_path_1e-16_ohm_m2": 15.4, "lowest_plasma_frequency_eV": 4.34, "highest_plasma_frequency_eV": 5.43, "resistivity_times_mean_free_path_along_best_axis_1e-16_ohm_m2": 14.1, "resistivity_times_mean_free_path_along_worst_axis_1e-16_ohm_m2": 18.6}, "ground_state": {"method": "r²SCAN", "program": "dft", "energy_above_hull_meV_per_atom": 5, "magnetic_order": "none"}, "notes_on_the_results": {"notes": ["The plasma frequency is 5.43 eV in the ab plane and 4.34 along c, with a root mean square of 5.09. On their own k-mesh, these sums have 0.43 states per eV and atom at the Fermi level.", "The resistivity times λ is 14.1 × 10⁻¹⁶ Ω m² in the ab plane and 18.6 along c, with a harmonic mean of 15.4.", "The remaining notes are on the crystal's structure and ground state.", "Learned potentials relaxed some other structures of this formula and put them higher, and DFT didn't calculate them, so one may still be lower."]}, "run_times": {"this_property": ["r²SCAN single point with band energies, 2 runs (6 atoms, 7×7×7 k-mesh): 10 s (bands at 59 k-points) and 14 s (bands at 150 k-points) on 4 vCPUs (AMD EPYC).", "r²SCAN single point with band energies, 5 runs (6 atoms, 7×7×7 k-mesh): from 9 s (bands at 320 k-points) to 13 s (bands at 936 k-points) on 16 vCPUs (AMD EPYC), summing to 53 s.", "BoltzTraP2, band interpolation and Boltzmann transport, 4 runs (6 atoms, 4 bands): from 9 s (59 irreducible k-points) to 17 s (936 irreducible k-points) on 4 vCPUs (AMD EPYC), summing to 46 s.", "Together these used 19 vCPU-minutes."]}}